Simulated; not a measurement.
{"material": "amorphous Sn₅₃Si₂₇Ga₂₀ oxide", "family": "amorphous oxide semiconductors", "design": {"base": "Sn", "second": "Si", "second_percent": 27, "third": "Ga", "third_percent": 20, "fourth": null, "fourth_percent": 0}, "nominal_atomic_percent": {"Ga": 6.9, "O": 65.52, "Si": 9.31, "Sn": 18.28}, "method": "One cell of this glass, which learned potentials quenched from the melt and DFT then relaxed. One cell's values scatter about the glass's. Springs kept the hot anions from pairing. So fast a quench leaves more disorder than a real glass has, and the composition may really crystallise or unmix. VASP then calculated the cells in r²SCAN+rVV10 at one k-point, without spin. A cell counts as relaxed if no force is over 0.15 eV/Å. A learned potential proposes how the ions follow a strain or a field, and directions in which it slides are pinned. That can leave one cell's modulus a fifth too high. The moduli are Voigt's averages, an upper bound. Neighbours are counted within 1.32 times the cation's usual distance to its three nearest anions, and their means are over the cations. The mean bond length averages each kind of bond's median. The formation energy is from the elements' crystals and molecules, whose runs had their own cutoff and k-meshes, with no correction. The electrons' responses are plain r²SCAN's. The spectrum is of independent electrons on a finer mesh, with the empty bands raised by HSE06's shift. Tauc's line is fitted where α is 30,000 to 200,000 per cm, and no gap is given where it ends well below the cells' lowest transitions. The index is at 633 nm, from ε∞ in a finite field, with that spectrum's dispersion.", "check_against_measurements": {"summary": "Against measurements on dense films and bulk glasses of oxides and oxynitrides, this method's mean error, and its root-mean-square error in a change, were: density 1% low and 5% (45 cases); Young's modulus 18% low and 21% (29 cases); index 1% high and 3% (34 cases); dielectric constant κ 3% low and 37% (76 cases); Tauc gap 13% low and 23% (31 cases, and 1 with no value). Over amorphous materials of all sorts, they were 1% high and 2% for 50 bond lengths, and 1% high and 13% for 53 coordination numbers. No formation energy or thermal conductivity was compared.", "properties": {"density": {"bar": "met", "least_change_taken_as_resolved": "12%"}, "Young's modulus": {"bar": "missed, with an error in a change of 21% (23% among films), against a bar of 11% and 64% for predicting no change", "least_change_taken_as_resolved": "26%"}, "refractive index": {"bar": "missed, with an error in a change of 4.1% among films, against a bar of 3.5% and 19% for predicting no change", "least_change_taken_as_resolved": "7%"}, "dielectric constant κ": {"bar": "missed, with an error in a change of 37% (45% among films), against a bar of 15% and 90% for predicting no change", "least_change_taken_as_resolved": "57%"}, "mean bond length": {"bar": "missed, with an error in a change of 2.7% among films, against a bar of 2% and 22% for predicting no change", "least_change_taken_as_resolved": "4%"}, "mean coordination number": {"bar": "missed, with an error in a change of 13% (15% among films), against a bar of 10% and 69% for predicting no change", "least_change_taken_as_resolved": "17%"}}}, "atoms_in_the_cell": {"Ga": 6, "O": 65, "Si": 10, "Sn": 18}, "density_g_per_cm3": 5.294, "youngs_modulus_gpa": 131.226, "mean_coordination": 5.206, "mean_bond_length_angstrom": 1.95, "formation_energy_ev_per_atom": -2.126, "static_dielectric_constant": 10.571, "refractive_index": 1.888, "tauc_gap_ev": 3.195, "bulk_modulus_gpa": 98.834, "shear_modulus_gpa": 51.312, "electronic_dielectric_constant": 3.453, "hse06_gap_between_levels_at_gamma_ev": 3.116, "failures": [], "structure_from_the_learned_potential": {"cubic_cell_side_angstrom": 10.681, "positions_angstrom": {"Ga": [[1.961, 9.114, 3.494], [8.026, 5.23, 10.628], [9.271, 10.238, 1.143], [8.646, 7.343, 6.474], [10.573, 0.809, 8.788], [3.662, 10.49, 1.18]], "O": [[0.281, 10.66, 2.274], [1.137, 4.242, 0.908], [9.934, 3.122, 7.383], [4.466, 1.629, 5.25], [4.53, 7.298, 6.537], [9.424, 5.644, 5.89], [4.988, 9.971, 6.747], [1.454, 6.858, 0.57], [7.124, 1.621, 10.381], [3.147, 9.271, 10.281], [8.194, 0.675, 2.303], [3.095, 2.842, 7.472], [9.183, 2.776, 4.232], [10.321, 0.919, 0.04], [4.69, 4.117, 4.942], [0.895, 5.159, 9.163], [7.882, 7.66, 4.711], [5.448, 0.054, 0.852], [7.499, 6.92, 9.866], [3.79, 3.125, 9.973], [10.383, 7.976, 5.785], [5.15, 7.789, 1.263], [8.396, 4.473, 8.888], [7.964, 8.886, 7.502], [2.95, 3.347, 2.514], [9.839, 5.982, 0.379], [4.18, 0.667, 2.991], [0.5, 2.364, 2.275], [1.267, 2.225, 9.038], [6.08, 9.133, 3.359], [1.016, 4.817, 3.52], [2.444, 8.858, 7.123], [1.32, 10.329, 4.69], [7.912, 9.827, 10.541], [2.915, 8.998, 1.987], [6.842, 0.069, 5.225], [6.983, 6.434, 6.907], [5.952, 10.087, 9.048], [3.742, 5.435, 0.595], [3.506, 8.921, 4.68], [1.335, 2.373, 4.773], [6.148, 1.836, 7.815], [10.478, 9.63, 8.424], [4.457, 7.456, 9.172], [8.205, 4.011, 1.277], [10.15, 8.735, 0.236], [5.978, 4.752, 10.104], [1.091, 4.79, 6.486], [2.332, 1.044, 0.748], [7.397, 5.011, 4.274], [7.203, 6.83, 2.364], [3.52, 0.715, 8.825], [0.642, 0.861, 7.028], [0.903, 7.646, 3.296], [5.313, 3.258, 1.476], [2.259, 6.803, 5.348], [6.641, 2.612, 3.55], [5.07, 6.699, 3.81], [7.222, 3.247, 6.078], [9.575, 6.18, 3.211], [5.157, 4.811, 7.392], [8.594, 0.885, 8.11], [9.462, 10.563, 5.017], [8.983, 8.863, 2.445], [9.619, 6.981, 8.137]], "Si": [[0.819, 1.12, 1.192], [4.636, 4.161, 0.226], [6.55, 0.076, 10.404], [0.718, 5.484, 0.012], [8.063, 6.384, 3.656], [2.896, 2.152, 9.03], [3.177, 7.91, 5.96], [7.753, 3.377, 4.544], [1.428, 3.781, 2.432], [5.788, 7.611, 2.693]], "Sn": [[5.952, 6.246, 8.662], [7.23, 2.367, 1.561], [10.605, 1.228, 4.045], [3.971, 9.495, 8.492], [4.867, 10.394, 4.673], [3.425, 7.435, 0.416], [7.999, 9.731, 3.907], [1.193, 2.797, 6.667], [0.467, 9.652, 6.436], [4.491, 2.672, 3.425], [6.895, 10.567, 7.285], [10.353, 7.462, 1.773], [5.52, 5.867, 5.561], [8.95, 8.437, 9.302], [10.186, 5.113, 7.755], [0.47, 6.148, 4.845], [7.998, 2.766, 7.95], [4.949, 2.967, 6.649]]}}, "structure_relaxed_by_dft": {"cubic_cell_side_angstrom": 10.673, "positions_angstrom": {"Ga": [[1.957, 9.106, 3.487], [8.01, 5.227, 10.634], [9.275, 10.226, 1.137], [8.637, 7.339, 6.464], [10.55, 0.816, 8.78], [3.669, 10.495, 1.183]], "O": [[0.298, 10.647, 2.278], [1.147, 4.231, 0.899], [9.92, 3.113, 7.381], [4.441, 1.622, 5.262], [4.536, 7.293, 6.519], [9.415, 5.631, 5.878], [4.988, 9.948, 6.737], [1.454, 6.85, 0.564], [7.147, 1.635, 10.362], [3.14, 9.28, 10.268], [8.191, 0.674, 2.305], [3.081, 2.853, 7.474], [9.179, 2.758, 4.236], [10.305, 0.917, 0.046], [4.679, 4.113, 4.939], [0.887, 5.144, 9.15], [7.864, 7.658, 4.702], [5.457, 0.099, 0.854], [7.493, 6.925, 9.861], [3.79, 3.129, 9.969], [10.37, 7.97, 5.765], [5.151, 7.795, 1.244], [8.382, 4.47, 8.89], [7.955, 8.88, 7.493], [2.954, 3.35, 2.513], [9.828, 5.963, 0.388], [4.171, 0.672, 2.993], [0.498, 2.361, 2.276], [1.259, 2.218, 9.045], [6.072, 9.129, 3.351], [1.007, 4.816, 3.51], [2.441, 8.85, 7.118], [1.316, 10.317, 4.697], [7.913, 9.827, 10.524], [2.923, 8.987, 1.982], [6.834, 0.082, 5.216], [6.982, 6.417, 6.9], [5.95, 10.079, 9.041], [3.746, 5.445, 0.607], [3.501, 8.918, 4.674], [1.348, 2.37, 4.768], [6.139, 1.832, 7.816], [10.466, 9.619, 8.424], [4.454, 7.456, 9.158], [8.206, 4.005, 1.298], [10.152, 8.716, 0.232], [5.984, 4.749, 10.109], [1.09, 4.787, 6.479], [2.334, 1.053, 0.737], [7.383, 5.005, 4.276], [7.198, 6.821, 2.347], [3.53, 0.725, 8.8], [0.637, 0.864, 7.016], [0.908, 7.631, 3.286], [5.309, 3.254, 1.483], [2.252, 6.799, 5.342], [6.633, 2.599, 3.558], [5.069, 6.691, 3.799], [7.22, 3.244, 6.085], [9.563, 6.172, 3.208], [5.143, 4.804, 7.4], [8.59, 0.886, 8.1], [9.447, 10.556, 5.024], [8.986, 8.855, 2.446], [9.617, 6.975, 8.129]], "Si": [[0.821, 1.122, 1.19], [4.632, 4.163, 0.236], [6.557, 0.089, 10.388], [0.718, 5.474, 0.009], [8.049, 6.377, 3.65], [2.89, 2.155, 9.033], [3.176, 7.902, 5.951], [7.75, 3.371, 4.549], [1.428, 3.775, 2.43], [5.782, 7.609, 2.678]], "Sn": [[5.947, 6.239, 8.655], [7.223, 2.362, 1.564], [10.606, 1.217, 4.05], [3.971, 9.489, 8.481], [4.859, 10.386, 4.672], [3.417, 7.443, 0.415], [7.992, 9.733, 3.897], [1.188, 2.797, 6.663], [0.473, 9.635, 6.444], [4.487, 2.67, 3.432], [6.89, 10.56, 7.272], [10.342, 7.446, 1.774], [5.522, 5.857, 5.55], [8.94, 8.424, 9.296], [10.172, 5.108, 7.744], [0.468, 6.142, 4.839], [7.983, 2.767, 7.954], [4.932, 2.962, 6.657]]}}, "run_times": ["melt and quench on the learned potential PET-MAD-S 1.6 (with VASP's single points, to correct its pressure), 6 runs (96 to 101 atoms): 2,518 to 5,595 s each on 16 vCPUs (AMD EPYC, Intel Xeon).", "r²SCAN+rVV10 relaxation in VASP, 6 runs (96 to 101 atoms): 667 to 1,538 s each on 16 vCPUs (AMD EPYC, Intel Xeon).", "r²SCAN response to a field in VASP, 4 runs (96 to 101 atoms): 1,358 to 3,740 s each on 16 vCPUs (AMD EPYC, Intel Xeon).", "r²SCAN+rVV10 force constants in VASP, 4 runs (96 to 101 atoms): 1,333 to 2,523 s each on 16 vCPUs (AMD EPYC, Intel Xeon).", "r²SCAN+rVV10 elastic constants in VASP, 6 runs (96 to 101 atoms): 2,257 to 3,285 s each on 16 vCPUs (AMD EPYC, Intel Xeon).", "HSE06 levels in VASP, 4 runs (96 to 101 atoms): 219 to 310 s each on 16 vCPUs (AMD EPYC, Intel Xeon).", "r²SCAN optical spectrum in VASP, 4 runs (96 to 101 atoms): 1,002 to 2,256 s each on 16 vCPUs (AMD EPYC, Intel Xeon).", "r²SCAN response to a field in VASP (again, by damped steps, as the Born charges had missed their sum rule) (101 atoms): 6,851 s on 16 vCPUs (AMD EPYC)."]}